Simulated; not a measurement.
{"formula": "Mg2Zn2Ga3", "space_group": "C2/m", "property": "relaxed structure and formation energy", "method": {"name": "r²SCAN", "program": "dft", "known_error": "On alloys and other crystals with few anions or none in our tests, it missed measured formation enthalpies by 0.05 eV per atom and volumes by 1.5% on average. Its competing phases and elements may have used any of our builds. Put on one zero, their energies agreed within 0.13 meV per atom in nine of ten, but about one magnetic run in fifty ended in another state."}, "notes": ["A learned potential took the relaxation's first steps, and DFT finished it. No distortion of lower symmetry was looked for, except any that an order of spins or orbitals brings, so the crystal may be unstable against one.", "The hull is built from a list of measured and predicted phases of these elements, in the same method. Most of those were relaxed by a learned potential and then loosely by DFT, which in a few left the potential's cell as it was.", "The states at the Fermi level are averaged over about 0.1 eV.", "A label such as Ga1 counts that element's sites, in the structure's order.", "The formation energy is relative to hcp Mg, hcp Zn and α-Ga.", "Our list of phases has no other structure of this formula, so none was compared."], "values": {"formation_energy_eV_per_atom": -0.036, "energy_above_hull_meV_per_atom": 104, "cohesive_energy_eV_per_atom": 2.16, "band_gap_eV": 0.0, "states_at_fermi_level_per_eV_per_atom": 0.32, "unenhanced_sommerfeld_coefficient_mJ_per_K2_per_mol_of_atoms": 0.75, "density_g_per_cm3": 5.17, "volume_Å3_per_atom": 17.83, "magnetic_order": "none", "dimensions_of_bonding": 3, "is_polar": false, "nearest_neighbours_Å": {"Zn–Zn": 2.43, "Zn–Ga": 2.53, "Mg–Zn": 2.78}, "neighbours": {"Mg": "5 Zn (1 at 2.78 and 4 at 2.88 Å) and 6 Ga at 3.05 to 3.29 Å", "Zn": "1 Zn at 2.43 Å, 3 Ga (1 at 2.53 and 2 at 2.59 Å) and 5 Mg (1 at 2.78 and 4 at 2.88 Å)", "Ga1": "2 Zn at 2.53 Å (180° apart), 6 Ga (4 at 2.90 and 2 at 3.04 Å) and 4 Mg at 3.12 Å [cuboctahedron]", "Ga2": "2 Zn at 2.59 Å, 5 Ga (2 at 2.76, 2 at 2.90 and 1 at 3.04 Å) and 4 Mg (2 at 3.05, 1 at 3.19 and 1 at 3.29 Å)"}, "shortest_distances_of_other_pairs_Å": {"Mg–Mg": 3.45}, "lowest_mixture_of_other_formulas": [{"formula": "Mg2Ga5", "space_group": "I4/mmm", "share_of_atoms": 0.6, "formation_energy_eV_per_atom": -0.137, "structure_is_from": "the Materials Project"}, {"formula": "MgZn2", "space_group": "P6_3/mmc", "share_of_atoms": 0.294, "formation_energy_eV_per_atom": -0.165, "structure_is_from": "the Materials Project"}, {"formula": "Mg2Zn11", "space_group": "Pm-3", "share_of_atoms": 0.106, "formation_energy_eV_per_atom": -0.084, "structure_is_from": "the Materials Project"}], "energy_above_that_mixture_meV_per_atom": 104}, "structure": {"cell": {"a": 9.766, "b": 3.923, "c": 6.548, "beta": 95.92}, "sites": [["Mg", "4i", 0.3712, 0, 0.6617], ["Zn", "4i", 0.0859, 0, 0.6484], ["Ga", "2a", 0, 0, 0], ["Ga", "4i", 0.3081, 0, 0.1295]], "relaxed_in": "r²SCAN", "before_relaxation": {"source": "a calculated one from the Alexandria database", "space_group": "C2/m", "cell": {"a": 9.748, "b": 4.032, "c": 6.658, "beta": 96.67}, "sites": [["Mg", "4i", 0.3787, 0, 0.6658], ["Zn", "4i", 0.0919, 0, 0.6445], ["Ga", "2a", 0, 0, 0], ["Ga", "4i", 0.3053, 0, 0.1342]]}}, "notes_on_the_results": {"notes": ["No moments survive from a start with parallel spins."]}, "run_times": {"relaxation_and_ground_state": ["The learned potential PET-MAD, first guess at the structure, which DFT may not use (7 atoms): 18 s on 4 vCPUs (AMD EPYC).", "r²SCAN single point, 3 runs (7 atoms): from 12 s (72 k-points, spin-polarised) to 20 s (288 k-points, spin-polarised, light settings) on 4 vCPUs (AMD EPYC), summing to 44 s.", "r²SCAN single point (7 atoms, 750 k-points): 9 s on 16 vCPUs (AMD EPYC).", "r²SCAN relaxation, 2 runs (7 atoms, 6 steps): 9 s (300 k-points) and 16 s (750 k-points) on 16 vCPUs (AMD EPYC).", "r²SCAN single point with band energies (7 atoms, 360 k-points, bands at 465 k-points): 8 s on 16 vCPUs (AMD EPYC).", "Together these used 15 vCPU-minutes."]}}